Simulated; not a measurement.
{"formula": "Ce2Zr2O7", "space_group": "Fd-3m", "property": "electronic permittivity and Born charges", "method": {"name": "HSE06 perturbation theory, with the ions held, on the structure from r²SCAN+U (U = 1 eV on Ce), in its magnetic order and averaged over that order's domains", "program": "dft", "known_error": "In our tests of HSE06 on 15 magnetic insulators, beside four in which it gave no value or didn't finish, the electronic permittivity was typically 6% from the measured one, and no crystal's mean error was much over 10%, except in two compounds of Eu, whose values were 20 and 51% too high."}, "notes": ["The indices and the reflectance, at normal incidence, hold well below the gap and above the vibrations, and the polarisability is by Clausius and Mossotti's relation.", "Tensors have x along a and y in the plane of a and b, and a Born tensor is that of the atom at its site's listed position, with a row for each direction of the field. An element's sites are numbered in the structure's order.", "The structure's stability wasn't tested in HSE06.", "The remaining notes are on the crystal's structure and ground state.", "In our tests on UO₂, CeO₂ and CeF₃, the gap in r²SCAN+U was about 1 to 3 eV too narrow (against the measured gaps in Chen and Kaltsoyannis, J. Phys. Chem. C 126, 11426, 2022; Lukens et al., Chemical Science, 2023; and Itoh et al., Journal of Luminescence, 2009).", "r²SCAN+U can choose the wrong magnetic order, or give one to a crystal that really has none."], "caution": "The crystal's structure or ground state is in some doubt; see the notes after the results.", "values": {"electronic_permittivity": 4.22, "refractive_index": 2.06, "principal_refractive_indices": [2.055, 2.055, 2.055], "birefringence": 0.0, "reflectance_below_the_gap": 0.119, "electronic_polarisability_Å3_per_formula_unit": 19.2, "electronic_permittivity_tensor": [[4.22, 0, 0], [0, 4.22, 0], [0, 0, 4.22]], "born_charges_e": [{"site": "Ce", "mean": 4.05, "tensor": [[4.05, 0.15, 0.15], [0.15, 4.05, 0.15], [0.15, 0.15, 4.05]]}, {"site": "Zr", "mean": 5.55, "tensor": [[5.55, -0.37, -0.37], [-0.37, 5.55, -0.37], [-0.37, -0.37, 5.55]]}, {"site": "O1", "mean": -2.72}, {"site": "O2", "mean": -2.74, "tensor": [[-2.44, 0, 0], [0, -2.89, -0.94], [0, -0.94, -2.89]]}]}, "structure": {"origin_choice": 2, "cell": {"a": 10.756}, "sites": [["Ce", "16c", 0, 0, 0], ["Zr", "16d", 0.5, 0.5, 0.5], ["O", "8a", 0.125, 0.125, 0.125], ["O", "48f", 0.4171, 0.125, 0.125]], "relaxed_in": "r²SCAN+U (U = 1 eV on Ce)", "starting_structure": "a calculated one from the Materials Project"}, "ground_state": {"method": "r²SCAN+U", "program": "dft", "energy_above_hull_meV_per_atom": 0, "magnetic_order": "ferromagnetic", "kind_of_order_is_decided_in_this_method": false}, "notes_on_the_results": {"notes": ["The remaining notes are on the crystal's structure and ground state.", "The magnetic order is undecided, since the lowest states are too close to rank with confidence.", "An order of the f orbitals shifts atoms by up to 0.01 Å, which is averaged out in the structure that is given."]}, "run_times": {"this_property": ["HSE06 single point (22 atoms, 16 k-points, spin-polarised): 8.5 min on 16 vCPUs (AMD EPYC).", "HSE06 DFPT permittivity and Born charges with their ground state (22 atoms, 16 k-points, spin-polarised): 21 min on 32 vCPUs (AMD EPYC).", "Together these used 14 vCPU-hours."]}}